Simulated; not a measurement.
{"formula": "Ca2ScIrO6", "space_group": "C2/m", "property": "electric field gradients and quadrupole couplings", "method": {"name": "r²SCAN", "program": "dft", "known_error": "These runs use the DFT code's usual PAW data, as the ground state did."}, "notes": ["The gradients are for atoms at rest. Vzz is the tensor's principal value of largest size. A coupling is the size of eQVzz/h, for the isotope's tabulated quadrupole moment Q (Stone, IAEA, INDC(NDS)-0833, 2021). A site's number counts its element's sites in the structure's order.", "Spin–orbit coupling is left out, which can move the gradients at and beside Ir. In our tests it moved some heavy elements' by next to nothing, and Bi's in Bi₂Se₃ by over half.", "The gradients are those of the magnetic state, whose order, uneven filling of the orbitals or slight distortion can give a site a gradient or an asymmetry that the structure's symmetry forbids. Where it makes a site's atoms differ, the largest is given. An NQR line leaves out the hyperfine field of that order, which would split it.", "The gradient at Ir depends on how its open d shell is filled, which spin–orbit coupling, left out here, can change. In our tests on four salts of Fe with nearly degenerate d orbitals, the splittings were mostly 1.6 to 3 times too large.", "The remaining notes are on the crystal's structure and ground state.", "Without a U, r²SCAN can turn an insulating oxide or halide with moments into a metal.", "The magnetic orders were compared without spin–orbit coupling, which is strong on Ir, and can change which is lowest.", "r²SCAN can give a metal moments that are too large, or that the real one lacks, and can choose the wrong order."], "caution": "Some of these results are doubtful; see the notes after them.", "structure": {"cell": {"a": 9.492, "b": 5.552, "c": 5.561, "beta": 125.12}, "sites": [["Ca", "4i", 0.2477, 0, 0.7283], ["Sc", "2a", 0, 0, 0], ["Ir", "2d", 0, 0.5, 0.5], ["O", "4i", 0.2602, 0, 0.1605], ["O", "8j", 0.0555, 0.2547, 0.3129]], "relaxed_in": "r²SCAN", "starting_structure": "a calculated one, made by putting other elements into a structure from the Materials Project or the Crystallography Open Database and relaxing it with the learned potential PET-OMat"}, "values": {"sites": {"Ca": {"Vzz_1e21_V_per_m2": -2.38, "asymmetry": 0.4, "isotope": "43Ca", "quadrupole_coupling_size_MHz": 2.35, "highest_NQR_line_MHz": 0.495}, "Sc": {"Vzz_1e21_V_per_m2": -1.06, "asymmetry": 0.68, "isotope": "45Sc", "quadrupole_coupling_size_MHz": 5.62, "highest_NQR_line_MHz": 1.15}, "Ir": {"Vzz_1e21_V_per_m2": 9.18, "asymmetry": 0.12, "Vzz_axis": "towards a neighbouring O", "isotope": "191Ir", "quadrupole_coupling_size_MHz": 181, "highest_NQR_line_MHz": 90.8}, "O1": {"Vzz_1e21_V_per_m2": 7.06, "asymmetry": 0.3, "isotope": "17O", "quadrupole_coupling_size_MHz": 4.37, "highest_NQR_line_MHz": 1.29}, "O2": {"Vzz_1e21_V_per_m2": 7.32, "asymmetry": 0.05, "isotope": "17O", "quadrupole_coupling_size_MHz": 4.53, "highest_NQR_line_MHz": 1.36}}}, "ground_state": {"method": "r²SCAN", "program": "dft", "energy_above_hull_meV_per_atom": 21, "magnetic_order": "ferromagnetic"}, "notes_on_the_results": {"notes": ["At Ir, a coarser mesh of k-points changes the gradient by 6%.", "By Löwdin's projections in the DFT code, Ir's d orbitals hold 6.75 electrons, and dxy + dx²−y² − (dxz + dyz)/2 − dz² is +0.15, with z along the axis of Vzz. These counts move charge from anions to cations, so they compare only between sites with like neighbours, and to about 0.03 electron. A positive imbalance makes Vzz more positive, but uneven p orbitals, which aren't counted, often outweigh it.", "The gradient at Ir is less sure than the known error says.", "At Ca, Sc, O1 and O2, a coarser mesh of k-points may change the gradient by up to a quarter, or by 0.04 × 10²¹ V/m² where it is small.", "The remaining notes are on the crystal's structure and ground state.", "The crystal lies 21 meV per atom above another structure of this formula, one from Alexandria in space group P2_1/c.", "By the formula's charges, its Ir has four 5d electrons, and in an octahedron spin–orbit coupling usually leaves such an ion with no moment (J = 0). So the real crystal may well have no moments on Ir, and no order of them. In our tests K₂OsBr₆ and Ba₂YIrO₆ kept their moments even with the coupling, though both are really non-magnetic (Warzanowski et al., doi:10.1103/PhysRevB.108.125120, 2023; and Hammerath et al., arXiv:1707.06027, 2017)."]}, "run_times": {"this_property": ["r²SCAN single point with electric field gradients (10 atoms, 15×15×15 k-mesh, spin-polarised): 1.9 min on 16 vCPUs (Intel Xeon).", "r²SCAN single point with electric field gradients on a coarser k-mesh as a check (10 atoms, 1,536 k-points, spin-polarised): 73 s on 16 vCPUs (Intel Xeon).", "r²SCAN single point (10 atoms, 840 k-points, spin-polarised): 39 s on 16 vCPUs (AMD EPYC).", "Together these used 60 vCPU-minutes."]}}